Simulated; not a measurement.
{"formula": "MoRu3Ga2", "space_group": "P4/mmm", "property": "relaxed structure and formation energy", "method": {"name": "r²SCAN", "program": "dft", "known_error": "On alloys and other crystals with few anions or none in our tests, it missed measured formation enthalpies by 0.05 eV per atom and volumes by 1.5% on average. Its competing phases and elements may have used any of our builds. Put on one zero, their energies agreed within 0.13 meV per atom in nine of ten, but about one magnetic run in fifty ended in another state."}, "notes": ["A learned potential took the relaxation's first steps, and DFT finished it. No distortion of lower symmetry was looked for, except any that an order of spins or orbitals brings, so the crystal may be unstable against one.", "The hull is built from a list of measured and predicted phases of these elements, in the same method. Most of those were relaxed by a learned potential and then loosely by DFT, which in a few left the potential's cell as it was.", "In our tests the cohesive energies of 22 transition metals missed by 0.4 eV per atom on average, and a compound carries its elements' errors in proportion.", "The states at the Fermi level are averaged over about 0.1 eV.", "A label such as Ru1 counts that element's sites, in the structure's order.", "The formation energy is relative to bcc Mo, hcp Ru and α-Ga.", "Our list of phases has no other structure of this formula, so none was compared."], "structure": {"cell": {"a": 3.009, "c": 9.193}, "sites": [["Mo", "1a", 0, 0, 0], ["Ru", "1d", 0.5, 0.5, 0.5], ["Ru", "2h", 0.5, 0.5, 0.1726], ["Ga", "2g", 0, 0, 0.3415]], "relaxed_in": "r²SCAN", "before_relaxation": {"source": "a calculated one from the Alexandria database", "space_group": "P4/mmm", "cell": {"a": 3.037, "c": 9.283}, "sites": [["Mo", "1a", 0, 0, 0], ["Ru", "1d", 0.5, 0.5, 0.5], ["Ru", "2h", 0.5, 0.5, 0.1725], ["Ga", "2g", 0, 0, 0.3408]]}}, "values": {"formation_energy_eV_per_atom": -0.247, "energy_above_hull_meV_per_atom": 56, "cohesive_energy_eV_per_atom": 5.28, "band_gap_eV": 0.0, "states_at_fermi_level_per_eV_per_atom": 0.69, "unenhanced_sommerfeld_coefficient_mJ_per_K2_per_mol_of_atoms": 1.63, "density_g_per_cm3": 10.74, "volume_Å3_per_atom": 13.87, "magnetic_order": "none", "list_of_orders": [{"order": "parallel spins", "energy_meV_per_magnetic_atom": -4.0}, {"order": "no moments", "energy_meV_per_magnetic_atom": 0}], "dimensions_of_bonding": 3, "is_polar": false, "nearest_neighbours_Å": {"Ru–Ga": 2.58, "Mo–Ru": 2.65}, "neighbours": {"Mo": "8 Ru at 2.65 Å and 4 Mo at 3.01 Å", "Ru1": "8 Ga at 2.58 Å and 6 Ru at 3.01 Å", "Ru2": "4 Ga at 2.63 Å, 4 Mo at 2.65 Å and 6 Ru (5 at 3.01 and 1 at 3.17 Å)", "Ga": "8 Ru (4 at 2.58 and 4 at 2.63 Å) and 5 Ga (1 at 2.92 and 4 at 3.01 Å)"}, "shortest_distances_of_other_pairs_Å": {"Mo–Ga": 3.14}, "lowest_mixture_of_other_formulas": [{"formula": "MoRu4Ga3", "space_group": "I4/mmm", "share_of_atoms": 0.889, "formation_energy_eV_per_atom": -0.337, "structure_is_from": "Alexandria"}, {"formula": "MoRu3", "space_group": "P6_3/mmc", "share_of_atoms": 0.074, "formation_energy_eV_per_atom": -0.05, "structure_is_from": "the Materials Project"}, {"formula": "Mo", "share_of_atoms": 0.037}], "energy_above_that_mixture_meV_per_atom": 56}, "notes_on_the_results": {"notes": ["This is the lowest state found from seven collinear starts. The list's distances and energies, per Mo, are from rougher runs with fewer k-points, on the structure relaxed from parallel spins. With the two compared states relaxed and with the full k-points, the lowest of them loses its moments."]}, "run_times": {"relaxation_and_ground_state": ["The learned potential PET-MAD, first guess at the structure, which DFT may not use (6 atoms): 12 s on 4 vCPUs (AMD EPYC).", "r²SCAN single point, 14 runs: from 6 s (6 atoms, 392 k-points, light settings) to 23 s (12 atoms, 200 k-points, spin-polarised, light settings) on 4 vCPUs (AMD EPYC), summing to 3.2 min.", "r²SCAN relaxation (6 atoms, 432 k-points, 5 steps): 12 s on 4 vCPUs (AMD EPYC).", "r²SCAN relaxation (6 atoms, 1,024 k-points, 5 steps): 8 s on 16 vCPUs (AMD EPYC).", "r²SCAN single point with band energies (6 atoms, 486 k-points, bands at 247 k-points): 18 s on 4 vCPUs (AMD EPYC).", "Together these used 18 vCPU-minutes."]}}